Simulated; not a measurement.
{"formula": "Zn3BeS4", "space_group": "I-42m", "property": "point defect", "of": {"defect": "Al on Zn's site", "site": ["Zn", "4d", 0, 0.5, 0.25]}, "method": {"name": "r²SCAN supercell at one k-point, searched from several starting structures in PBEsol, corrected for its size, and set against HSE06's band edges", "program": "VASP 6.6.1, with our DFT code for the band edges and the permittivity, and pydefect 0.10.1 for the correction", "known_error": "Twenty donors' levels were 0.15 eV from measured ones on average, but the seven deeper than 0.1 eV were 0.4 off and the worst 1.4; formation energies were 0.5 eV off for Schottky and Frenkel pairs, nearly all in halides, and a like calculation of neutral oxygen vacancies was 0.8 eV off."}, "notes": ["The remaining notes are on the crystal's structure and ground state.", "The gap in r²SCAN is typically 20 to 30% too narrow, by our tests."], "caution": "Some of these results are doubtful; see the notes after them.", "structure": {"cell": {"a": 5.262, "c": 10.485}, "sites": [["Zn", "2a", 0, 0, 0], ["Zn", "4d", 0, 0.5, 0.25], ["Be", "2b", 0, 0, 0.5], ["S", "8i", 0.2329, 0.2329, 0.382]], "relaxed_in": "r²SCAN", "starting_structure": "a calculated one from the Alexandria database"}, "values": {"host_band_gap_eV": 4.0, "stable_charges": [1, -1], "further_charges_may_be_stable": true, "transition_levels": [{"charges": "+1/-1", "above_valence_band_eV": 3.57, "below_conduction_band_eV": 0.43}], "formation_energy_with_fermi_level_at_valence_band_top_eV": {"+1": -2.06, "-1": 5.09, "-3": 13.87}, "formation_energy_with_fermi_level_in_mid_gap_eV": -0.06, "growth_for_these_energies": {"favours_the_defect": "most", "chemical_potentials_from_elements_at_0_K_eV": {"Al": -0.28, "Zn": 0.0}, "in_equilibrium_with": ["the phases into which the crystal would decompose, in its place", "elemental Zn", "solid BeS from the Materials Project", "solid ZnAl₂S₄ from the Materials Project"]}}, "ground_state": {"method": "r²SCAN", "program": "our DFT code", "energy_above_hull_meV_per_atom": 12, "magnetic_order": "none"}, "notes_on_the_results": {"notes": ["Charges from +1 to −3 were calculated, in a supercell of 48 atoms whose images lie 9.8 Å apart. There, at one mean-value k-point, away from Γ, VASP relaxed 16 defect structures with PBEsol, and then, with r²SCAN, the best at each charge that the defect held. A relaxation stops, often at its first step in the second functional, once it is predicted to gain under 4 meV more in the first or 8 meV in the second, and that gain is counted. One that runs out of steps may have up to 50 meV left. The size correction (after Kumagai and Oba) uses a static permittivity of 8.2 to 8.3 by axis. Of two sites it is on the one that is lowest at a charge of +1, by 0.08 eV in PBEsol. Its other charges were started only there, and on another site its levels may differ.", "Aligned by the mean electrostatic potential, HSE06's valence-band top lies 0.46 eV below r²SCAN's, and its conduction-band bottom 0.16 eV above r²SCAN's, whose gap is 3.38 eV with the supercell's settings. Unless it is said below, a deep level stays put while those edges move, so its depth changes by that edge's shift.", "The level (+1/−1) is where those two charges cross, but the charge 0 may be stable between them, since the search for a trapped electron found only one that has at most a quarter of its orbital on any one atom, and whose depth this method can't give. The charge of −1 may not be stable at all, since the state at a charge of 0 may lie lower.", "At a charge of +1, it has 4 S at 2.26 Å, where Zn had 4 S at 2.32 Å. At a charge of −1, it has 4 S at 2.30 to 2.57 Å and 2 Zn at 2.65 Å, where Zn had 4 S at 2.32 Å, and lies 0.6 Å off the site, and 2 Zn atoms have moved 0.7 Å towards the defect's site.", "At a charge of −3 it or the atoms near it can rearrange, but the best such structure that was found misses being stable by 0.78 eV where it comes nearest: it has 4 S at 2.32 to 2.56 Å and 1 Zn at 2.49 Å, where Zn had 4 S at 2.32 Å, and lies 0.5 Å off the site, and 3 Zn atoms have moved 0.8 to 1.0 Å off their sites.", "These energies put the crystal 12 meV per atom above its competing phases of other formulas, which is within the functional's error, so it is taken as level with them, which narrows the chemical potentials' range or fixes them.", "At a charge of −3 at least one starting structure didn't settle, or rearranged the whole cell, and is left out.", "These further numbers aren't settled. A state at a charge of 0 isn't counted, since a carrier might trap itself more deeply. If it is counted, then by r²SCAN's own states, at +1, 0, −1, −2 and −3, the metastable (+1/0) lies 0.12 eV below the conduction-band bottom. At a charge of 0 the search for a trapped electron found one that is bound by 0.19 eV, but only 22% of it lies on its leading atom. The distortion that traps the electron costs 1.08 eV, so that its light would peak at 2.73 eV.", "With the Fermi level at the valence-band top, the formation energy is 10.15 eV at a charge of −2. By these runs that charge is never stable, and in a larger cell the defect may not keep it.", "With the Fermi level less than 2.06 eV above the valence-band top its energy is below zero, so it would form until it had pushed the Fermi level back.", "Only the nearest neighbours are listed, so longer bonds may be left out. HSE06 often makes so wide a gap too narrow, by a few tenths of an eV or, in the widest, by over 2 eV, so levels may lie further from one edge or both than is given, and one just inside the true gap may be missed. The edges' error also passes into the formation energies of charged states, and of those with a shallow or localised carrier."]}, "run_times": {"this_property": ["Our DFT code, r²SCAN single point (8 atoms, 75 k-points): 5 s on 4 vCPUs (AMD EPYC).", "Our DFT code, HSE06 single point with band energies (8 atoms, 32 k-points, bands at 1 k-point): 16 s on 16 vCPUs (AMD EPYC).", "Our DFT code, r²SCAN single point with band energies (8 atoms, 147 k-points, bands at 4 k-points): 6 s on 4 vCPUs (AMD EPYC).", "Our DFT code, r²SCAN DFPT Γ-point phonons, permittivity and Born charges with their ground state (8 atoms, 75 k-points, further k-points of its own for the field's response): 39 s on 4 vCPUs (AMD EPYC).", "pydefect, finite-size charge corrections, 22 runs: 1 to 4 s each on 4 vCPUs (AMD EPYC), summing to 60 s.", "Its runs, timed or not, include those on the perfect crystal, and any on an element, but not those behind its hull of competing phases."]}}